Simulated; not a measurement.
{"formula": "LiCoGa5", "space_group": "P4/mmm", "property": "electric field gradients and quadrupole couplings", "method": {"name": "r²SCAN", "program": "dft", "known_error": "In our tests on 74 crystals, 83 quadrupole couplings of various elements lay typically 10% from the measured ones, and within 25% four times in five, though small ones can be far off."}, "notes": ["The gradients are for atoms at rest. Vzz is the tensor's principal value of largest size. A coupling is the size of eQVzz/h, for the isotope's tabulated quadrupole moment Q (Stone, IAEA, INDC(NDS)-0833, 2021). A site's number counts its element's sites in the structure's order.", "The remaining notes are on the crystal's structure and ground state.", "r²SCAN puts the magnetic metals Cr, Fe and Co too low in energy beside many of their compounds, so one that has been made can seem unstable, most of all where that element is among its competing phases."], "caution": "Some of these results are doubtful; see the notes after them.", "structure": {"cell": {"a": 4.097, "c": 6.302}, "sites": [["Li", "1a", 0, 0, 0], ["Co", "1b", 0, 0, 0.5], ["Ga", "1c", 0.5, 0.5, 0], ["Ga", "4i", 0, 0.5, 0.2931]], "relaxed_in": "r²SCAN", "starting_structure": "a calculated one from the Alexandria database"}, "values": {"sites": {"Li": {"Vzz_1e21_V_per_m2": -0.01}, "Co": {"Vzz_1e21_V_per_m2": 1.23, "asymmetry": 0.0, "isotope": "59Co", "quadrupole_coupling_size_MHz": 12.5, "highest_NQR_line_MHz": 2.69}, "Ga1": {"Vzz_1e21_V_per_m2": -1.3, "asymmetry": 0.0, "Vzz_axis": "along c", "isotope": "69Ga", "quadrupole_coupling_size_MHz": 5.36, "highest_NQR_line_MHz": 2.68}, "Ga2": {"Vzz_1e21_V_per_m2": -8.77, "asymmetry": 0.87, "Vzz_axis": "at right angles to c", "isotope": "69Ga", "quadrupole_coupling_size_MHz": 36.3, "highest_NQR_line_MHz": 20.3}}}, "ground_state": {"method": "r²SCAN", "program": "dft", "energy_above_hull_meV_per_atom": 36, "magnetic_order": "none"}, "notes_on_the_results": {"notes": ["By Löwdin's projections, Ga1's p orbital along the axis of Vzz holds 0.75 electrons, and the two across it 0.77 each on average; Ga2's p orbital along the axis of Vzz holds 0.83 electrons, and the two across it 0.64 each on average. These counts move charge from anions to cations, so they compare only between sites with like neighbours, and to about 0.03 electron. In our tests an imbalance of under 0.2 electron followed the gradient poorly.", "At Li and Co, a coarser mesh of k-points may change the gradient by up to a quarter, or by 0.04 × 10²¹ V/m² where it is small.", "At Li the asymmetry comes out as 0.00, and 7Li's coupling and highest NQR line as 0.011 and 0.005 MHz. Only Vzz is given as a value, and it shows only that the gradient is near zero, since in a metal so small a one may be mostly the k-mesh's noise.", "Where the asymmetry is near 1, Vzz's sign and axis say little."]}, "run_times": {"this_property": ["r²SCAN single point with electric field gradients (7 atoms, 3,528 k-points): 12 s on 16 vCPUs (Intel Xeon).", "r²SCAN single point with electric field gradients (7 atoms, 1,694 k-points): 33 s on 4 vCPUs (Intel Xeon).", "r²SCAN single point (7 atoms, 810 k-points): 35 s on 4 vCPUs (Intel Xeon).", "Together these used 7.7 vCPU-minutes."]}}